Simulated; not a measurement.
{"title": "Dissociative adsorption, on bare TiN(100): B₂H₆ dissociates at its B–H bond", "sort": "dissociative adsorption", "process": "Steps of this sort occur in chemical vapour and atomic layer deposition. These molecules and this surface are one of many combinations that were calculated for comparison, and need not be a working process.", "equation": "B₂H₆ → H* + B₂H₅*", "notation": "A star marks what is bound to the surface.", "surface": "bare TiN(100)", "molecules": ["B₂H₆, diborane"], "series": [{"series": "on several surfaces: B₂H₆ dissociates at its B–H bond", "what_changes": "the surface", "here": "bare TiN(100)"}], "method": {"slab": "The slab was cut from the bulk crystal, with 4 atomic layers. The lowest 2 are held at the bulk's places. The cell has r²SCAN+rVV10's own lattice constants. For this record DFT relaxed all but the 52 held atoms of the slab's 104 (Ti₅₂N₅₂), in a periodic cell of 10.77 by 10.77 Å at 90° (1.16 nm²) that is 25 Å high.", "dft": "Plane-wave PAW DFT in our DFT code, with a cutoff of 510 eV (around which the plane waves fade out), a 3×3 mesh of k-points centred on Γ, Gaussian smearing of 0.2 eV and a dipole correction. Each gas is one molecule in a box, at the same cutoff. Structures were converged on r²SCAN+rVV10's own forces, to 0.03 eV/Å unless a doubt says otherwise, by our optimiser, in which a learned potential only chooses the next point. Each energy is then a single point with a search for lower electronic states, magnetic ones included. The values in rev-vdW-DF2 and RPBE are such single points on r²SCAN+rVV10's structures, and not those methods' own minima or saddles. RPBE has no dispersion term, so can put a state that dispersion binds, as it does a large adsorbed molecule, far too high.", "search": "Paths were searched with the potential PET-MAD (PET-MAD-S 1.6, learned from r²SCAN without spin), with D3(BJ) added. From 3 choices of reacting atoms it relaxed 206 poses with the bonds half made, tried to climb from 22 of them to saddles, and drove the bonds from 20 other starts, and found 16 paths, repeats included. The choices were of these sorts: with the molecule's B brought to an N atom bonded to five Ti, and its H to a Ti atom bonded to five N; over one Ti atom; with the molecule's B brought to a Ti atom bonded to five N, and its H to a Ti atom bonded to five N. A second learned potential made 130 further searches for saddles and relaxed 200 poses of the adsorbed gas. 7 of the lowest paths were then tried in DFT. The record gives one that runs downhill from the gas if there is one, and otherwise the lowest, preferring those without side reactions. Each saddle has a negative curvature in DFT, and was followed down on both sides. A lower path, or another reaction altogether, may exist. Any barrier between the gas and the path's start wasn't searched for in DFT.", "zero_point_terms": "They are harmonic, from the vibrations of 14 atoms at and around the reacting bonds, with all the others held. Each is for r²SCAN+rVV10's own states, and needn't suit a method whose value is between others.", "warnings": "The optimiser's points go through the program's interface for dynamics, which can warn of a trajectory's energy whenever the search jumps to an unrelated structure. A real change of electronic state at a given structure shows against its single point, and is then listed as a doubt."}, "known_errors": ["This sort of step missed our check against measurements. Against 10 barriers from the gas to the dissociation of H₂, CH₄ and NH₃ on elemental metals, derived from experiments, r²SCAN+rVV10 was off by 0.34 eV on average (55% of their mean size), and too low in 9. Of 24 differences over 0.3 eV between those cases, r²SCAN+rVV10 had the right sign in 24, and was off by 0.26 eV (35%) on average. Most of the references are for a rigid face, where ours relaxes. That of H₂ on Ru is on the way in from the gas, where ours is a later saddle. No precursor was checked.", "In 97 random steps of this kind, searched with one potential, a second search with twice the tries found a path more than 0.1 eV lower, or one with no barrier, in 16, where barriers averaged 0.9 eV. Three slower ones hadn't ended, and neither search can find a mechanism that wasn't among its routes.", "On our structures, mostly of non-metals, VASP's single points repeated 133 of r²SCAN+rVV10's barriers to 0.008 eV on average (1% of their mean size), and 159 reaction energies to 0.012 eV (1%). A finer k-mesh moved such values by under 0.01 eV on average (under 1%), and by 0.17 eV at most.", "Reactions weren't tested so.", "Energies are electronic ones, extrapolated to no smearing, with no zero-point, thermal or entropy terms and no spin–orbit coupling. They hold for this slab and coverage, and the slab's size wasn't varied for this case."], "doubts": ["Some of these results are doubtful; see the notes after them."], "reacting_bonds": {"site_and_mechanism": "over one Ti atom", "bonds_to_break": ["B105–H106"], "pairs_that_the_search_drew_together": ["B105–Ti82", "H106–Ti82"]}, "outcome": "One saddle was found on the path.", "values": [{"quantity": "barrier", "definition": "The energy of the saddle less that of the path's start.", "eV": {"r²SCAN+rVV10": 1.56, "rev-vdW-DF2": 1.66, "RPBE": 1.6}, "agreement": "The slab's 2 methods with dispersion span 0.10 eV, or 6% of r²SCAN+rVV10's value.", "zero_point_term_to_add_eV": {"r²SCAN+rVV10": -0.15}}, {"quantity": "saddle's energy from the gas", "definition": "The energy of the saddle less that of the reactants apart. It's negative where the saddle lies below the gas's level.", "eV": {"r²SCAN+rVV10": 1.02, "rev-vdW-DF2": 1.21, "RPBE": 1.81}, "agreement": "The slab's 2 methods with dispersion agree on the sign, and span 0.19 eV, or 19% of r²SCAN+rVV10's value. RPBE, without dispersion, has the same sign as r²SCAN+rVV10.", "zero_point_term_to_add_eV": {"r²SCAN+rVV10": -0.12}}, {"quantity": "reverse barrier", "definition": "The energy of the saddle less that of the path's end.", "eV": {"r²SCAN+rVV10": 0.45, "rev-vdW-DF2": 0.39, "RPBE": 0.43}, "agreement": "The slab's 2 methods with dispersion span 0.06 eV, or 13% of r²SCAN+rVV10's value.", "zero_point_term_to_add_eV": {"r²SCAN+rVV10": -0.04}}, {"quantity": "largest rise", "definition": "Each method's own largest rise from one state to a later one, between the reactants and the products, among the states that it calculated. In r²SCAN+rVV10 it's from the path's start to the saddle.", "eV": {"r²SCAN+rVV10": 1.56, "rev-vdW-DF2": 1.66, "RPBE": 1.81}, "agreement": "The slab's 2 methods with dispersion span 0.10 eV, or 6% of r²SCAN+rVV10's value.", "zero_point_term_to_add_eV": {"r²SCAN+rVV10": -0.15}}, {"quantity": "adsorption energy", "definition": "The energy of the path's start less that of the reactants apart. It's negative where the gas binds, before it reacts. Only places near the reacting sites were searched.", "eV": {"r²SCAN+rVV10": -0.53, "rev-vdW-DF2": -0.45, "RPBE": 0.21}, "agreement": "The slab's 2 methods with dispersion agree on the sign, and span 0.08 eV, or 15% of r²SCAN+rVV10's value. RPBE, without dispersion, has the opposite sign to r²SCAN+rVV10.", "zero_point_term_to_add_eV": {"r²SCAN+rVV10": 0.03}}, {"quantity": "reaction energy", "definition": "The energy of the path's end less that of the reactants apart. It's negative where the step releases energy. The product is the minimum in which this path ends, and may not be the lowest.", "eV": {"rev-vdW-DF2": 0.82, "RPBE": 1.38}, "zero_point_term_to_add_eV": {"r²SCAN+rVV10": -0.08}}, {"quantity": "reaction energy to the lowest product found", "definition": "The same equation's energy, to the lowest product of this equation alone that DFT met in its search for paths, relaxed again. This case's series take this value. In it Ti82 is bonded to N103, N104, N94, N95, N69 and B105; B105 is bonded to H108, H111, H107, B109 and Ti82; H106 is bonded to Ti83.", "eV": {"rev-vdW-DF2": 0.62, "RPBE": 1.27}}], "rate_constants": {"about": "log₁₀ of rates in s⁻¹ over one saddle at one site, by harmonic transition-state theory. Each takes its method's energies, and r²SCAN+rVV10's quantum vibrations of the atoms that the zero-point terms cover, with those under 50 cm⁻¹ raised to that. The spread is that of the methods with dispersion. It isn't the whole error, since tunnelling, other paths, anharmonic motion and the other atoms' entropy are left out. None is given where a barrier is too low for the theory, or from a molecule that the method binds by under 3kT. They haven't been checked against measurements, and aren't rates of growth or etching.", "tables": [{"of": "From the gas over the saddle. It's for a free site and an ideal gas at 1 Torr, and holds while adsorbed molecules mostly desorb again. None is given where they would mostly fill the site.", "rates": [{"celsius": 100, "log10_per_second": {"r²SCAN+rVV10": -10.6, "rev-vdW-DF2": -13.2, "RPBE": -21.2}, "spread_in_decades": 2.6}, {"celsius": 200, "log10_per_second": {"r²SCAN+rVV10": -8.0, "rev-vdW-DF2": -10.0, "RPBE": -16.3}, "spread_in_decades": 2.0}, {"celsius": 300, "log10_per_second": {"r²SCAN+rVV10": -6.2, "rev-vdW-DF2": -7.8, "RPBE": -13.1}, "spread_in_decades": 1.6}, {"celsius": 400, "log10_per_second": {"r²SCAN+rVV10": -4.9, "rev-vdW-DF2": -6.3, "RPBE": -10.7}, "spread_in_decades": 1.4}]}, {"of": "From the path's start over the saddle. The molecule can desorb instead, so this doesn't rank gases by how readily they react.", "rates": [{"celsius": 100, "log10_per_second": {"r²SCAN+rVV10": -6.3, "rev-vdW-DF2": -7.7, "RPBE": null}, "spread_in_decades": 1.4}, {"celsius": 200, "log10_per_second": {"r²SCAN+rVV10": -2.2, "rev-vdW-DF2": -3.3, "RPBE": null}, "spread_in_decades": 1.1}, {"celsius": 300, "log10_per_second": {"r²SCAN+rVV10": 0.5, "rev-vdW-DF2": -0.5, "RPBE": null}, "spread_in_decades": 1.0}, {"celsius": 400, "log10_per_second": {"r²SCAN+rVV10": 2.4, "rev-vdW-DF2": 1.6, "RPBE": null}, "spread_in_decades": 0.8}]}, {"of": "Backwards from the path's end over the saddle.", "rates": [{"celsius": 100, "log10_per_second": {"r²SCAN+rVV10": 7.3, "rev-vdW-DF2": 8.1, "RPBE": 7.6}, "spread_in_decades": 0.8}, {"celsius": 200, "log10_per_second": {"r²SCAN+rVV10": 8.6, "rev-vdW-DF2": 9.2, "RPBE": 8.8}, "spread_in_decades": 0.6}, {"celsius": 300, "log10_per_second": {"r²SCAN+rVV10": 9.4, "rev-vdW-DF2": 9.9, "RPBE": 9.6}, "spread_in_decades": 0.5}, {"celsius": 400, "log10_per_second": {"r²SCAN+rVV10": 9.9, "rev-vdW-DF2": 10.4, "RPBE": 10.1}, "spread_in_decades": 0.5}]}]}, "states": {"about": "All of these are r²SCAN+rVV10's, unless a key names another method. An atom's number is its place in the cell, and a bonded neighbour is any atom within about 1.3 times the sum of the covalent radii, which at a saddle can be a mere contact. Energies count from the surface before the step, with any arriving gas far away. An imaginary wavenumber is from DFT's curvature along a direction that the optimiser's model gave, so its size is a lower limit. Stiff vibrations are the harmonic ones above 1300 cm⁻¹, of the atoms around the reacting bonds alone. Where a molecule has no bound empty level, its LUMO is a state of its box. A d band's centre is taken from 10 eV below the Fermi level to 5 eV above. The dipole is the whole cell's, and is positive where its positive end is on top.", "in_order": [{"state": "the surface before the step", "is": "a minimum", "bonded_neighbours_Å": {"Ti82": "N69 2.00, N104 2.12, N95 2.12, N103 2.12, N94 2.12"}, "bader_charges_e": {"Ti82": 1.84}, "work_function_eV": 2.79, "d_band_centres_from_the_fermi_level_eV": {"Ti82": 0.6}, "dipole_e_Å": -0.14}, {"state": "the arriving gas", "is": "a molecule of B₂H₆", "lengths_Å": {"B105–H106": 1.19}, "stiff_vibrations_per_cm": [1714, 1884, 2027, 2184, 2597, 2612, 2690, 2705], "bonded_neighbours_Å": {"B105": "H108 1.19, H106 1.19, H111 1.31, H107 1.31, B109 1.75", "H106": "B105 1.19"}, "bader_charges_e": {"B105": 1.89, "H106": -0.61}, "homo_lumo_gap_eV": {"r²SCAN+rVV10": 6.54}}, {"state": "the path's start", "is": "a minimum", "energy_eV": -0.53, "lengths_Å": {"B105–H106": 1.2, "B105–Ti82": 3.05, "H106–Ti82": 2.24}, "stiff_vibrations_per_cm": [1598, 1763, 2021, 2134, 2509, 2532, 2658, 2672], "bonded_neighbours_Å": {"Ti82": "N69 2.04, N95 2.12, N94 2.12, N104 2.12, N103 2.13", "B105": "H108 1.19, H106 1.20, H111 1.31, H107 1.33, B109 1.75", "H106": "B105 1.20"}, "bader_charges_e": {"Ti82": 1.83, "B105": 1.87, "H106": -0.65, "sum over the atoms from the gas": -0.14}, "work_function_eV": 2.78, "dipole_e_Å": -0.15}, {"state": "the saddle", "is": "a saddle", "energy_eV": 1.02, "lengths_Å": {"B105–H106": 2.54, "B105–Ti82": 2.3, "H106–Ti82": 2.2}, "imaginary_wavenumber_per_cm": 369, "stiff_vibrations_per_cm": [1615, 1770, 2029, 2170, 2263, 2562, 2645], "bonded_neighbours_Å": {"Ti82": "N94 2.07, N95 2.13, N103 2.23, N104 2.23, N69 2.33, B105 2.30", "B105": "H108 1.24, H111 1.33, H107 1.34, B109 1.77, Ti82 2.30, Ti81 2.76", "H106": "Ti86 1.89"}, "bader_charges_e": {"Ti82": 1.85, "B105": 0.98, "H106": -0.47, "sum over the atoms from the gas": -0.9}, "work_function_eV": 3.51, "dipole_e_Å": -0.62, "other_bonds_since_the_reactants": "Ti81–B105 and Ti86–H106 formed"}, {"state": "the path's end", "is": "a minimum", "lengths_Å": {"B105–H106": 3.26, "B105–Ti82": 2.32, "H106–Ti82": 3.55}, "stiff_vibrations_per_cm": [1528, 1565, 1765, 2010, 2147, 2239, 2569, 2650], "bonded_neighbours_Å": {"Ti82": "N95 2.12, N104 2.12, N94 2.15, N103 2.15, N69 2.17, B105 2.32", "B105": "H108 1.24, H107 1.32, H111 1.32, B109 1.75, Ti82 2.32", "H106": "Ti86 1.76"}, "bader_charges_e": {"Ti82": 1.85, "B105": 0.97, "H106": -0.52, "sum over the atoms from the gas": -0.95}, "work_function_eV": 3.75, "dipole_e_Å": -0.77, "other_bonds_since_the_reactants": "Ti86–H106 formed"}]}, "structures": {"about": "Positions in Å of the reacting groups and the atoms that hold them, with the vacuum along +z. The slab is periodic in its plane, so two bonded atoms may be printed a cell apart. The minima and saddles are r²SCAN+rVV10's.", "the path's start": "N69 9.94 4.14 10.24; Ti81 8.29 1.65 12.24; Ti82 9.95 4.14 12.28; Ti86 12.43 2.48 12.24; N94 10.36 2.06 12.39; N95 12.02 4.56 12.39; N103 7.86 3.72 12.36; N104 9.53 6.22 12.37; B105 9.15 4.06 15.22; H106 10.05 4.38 14.50; H107 8.82 5.12 15.94; H108 9.28 3.12 15.95; B109 7.70 5.04 15.24; H110 6.81 4.80 15.98; H111 8.02 3.96 14.56; H112 7.65 5.99 14.52", "the saddle": "N69 9.95 4.14 10.28; Ti81 8.29 1.67 12.30; Ti82 10.02 4.02 12.60; Ti86 12.41 2.50 12.37; N94 10.34 2.01 12.23; N95 12.05 4.62 12.29; N103 7.83 3.74 12.31; N104 9.54 6.19 12.40; B105 9.01 3.19 14.48; H106 11.49 3.06 13.93; H107 9.67 3.21 15.65; H108 8.52 2.06 14.43; B109 8.62 3.84 16.08; H110 7.96 3.19 16.83; H111 8.03 3.98 14.92; H112 9.00 4.93 16.38", "the path's end": "N69 9.94 4.14 10.26; Ti81 8.29 1.68 12.31; Ti82 9.93 4.14 12.43; Ti86 12.44 2.48 12.46; N94 10.39 2.04 12.30; N95 12.01 4.56 12.38; N103 7.82 3.75 12.30; N104 9.52 6.22 12.39; B105 9.32 3.22 14.47; H106 12.46 2.39 14.22; H107 10.35 3.00 15.26; H108 8.65 2.17 14.42; B109 9.56 3.55 16.17; H110 9.11 2.79 16.97; H111 8.67 4.01 15.31; H112 10.16 4.52 16.52"}, "notes_on_the_results": {"doubts": ["Another proposed path, which might be lower, came to nothing in DFT. It reacted in another way first."]}, "run_times": ["search for the step's paths with the learned potential PET-MAD and D3(BJ) (112 atoms): 4,837 s on 16 vCPUs (AMD EPYC).", "first guesses at the step's saddles with the learned potential PET-MAD and D3(BJ) (112 atoms): 371 s on 16 vCPUs (AMD EPYC).", "searches for saddles and their ends with a learned potential, and not DFT, 3 runs (112 atoms): 13 to 305 s each on one shared H100.", "turning groups about their bonds, with no energies: 3 s on 4 vCPUs (AMD EPYC).", "relaxations with a learned potential, and not DFT, 2 runs (112 atoms): 10 to 41 s each on one shared H100.", "checks of the proposed structures with the learned potential PET-MAD and D3(BJ), 2 runs (112 atoms): 20 to 247 s each on 8 vCPUs (AMD EPYC).", "r²SCAN+rVV10 relaxation in our DFT code, with the learned potential PET-MAD choosing the steps, 6 runs (104 to 112 atoms): 171 to 692 s each on 16 vCPUs (AMD EPYC, Intel Xeon).", "r²SCAN+rVV10 single point in our DFT code, with a search for lower electronic states, 9 runs (104 to 112 atoms): 545 to 2,000 s each on 16 vCPUs (AMD EPYC, Intel Xeon).", "r²SCAN+rVV10 relaxation of a molecule in our DFT code, with the learned potential PET-MAD choosing the steps (8 atoms): 33 s on 8 vCPUs (Intel Xeon).", "r²SCAN+rVV10 single point of a molecule in our DFT code, with a search for lower electronic states (8 atoms): 34 s on 8 vCPUs (Intel Xeon).", "r²SCAN+rVV10 search for saddles and their ends in our DFT code, with the learned potential PET-MAD choosing the steps (112 atoms): 10,474 s on 16 vCPUs (Intel Xeon).", "search for the lowest product with the learned potential PET-MAD and D3(BJ) (112 atoms): 197 s on 16 vCPUs (Intel Xeon).", "rev-vdW-DF2 single point in our DFT code, with a search for lower electronic states, 2 runs (104 to 112 atoms): 391 to 604 s each on 16 vCPUs (AMD EPYC).", "RPBE single point in our DFT code, with a search for lower electronic states, 2 runs (104 to 112 atoms): 425 to 472 s each on 16 vCPUs (AMD EPYC).", "rev-vdW-DF2 single point of a molecule in our DFT code, with a search for lower electronic states (8 atoms): 20 s on 8 vCPUs (AMD EPYC).", "RPBE single point of a molecule in our DFT code, with a search for lower electronic states (8 atoms): 12 s on 8 vCPUs (AMD EPYC).", "rev-vdW-DF2 single points on 3 structures in our DFT code, with a search for lower electronic states (112 atoms): 1,646 s on 16 vCPUs (Intel Xeon 6975P-C).", "RPBE single points on 3 structures in our DFT code, with a search for lower electronic states (112 atoms): 1,249 s on 16 vCPUs (Intel Xeon).", "r²SCAN+rVV10 force constants by finite differences in our DFT code, 4 runs (104 to 112 atoms): 1,630 to 4,916 s each on 16 vCPUs (AMD EPYC, Intel Xeon).", "r²SCAN+rVV10 force constants by finite differences in our DFT code (8 atoms): 192 s on 8 vCPUs (AMD EPYC)."]}